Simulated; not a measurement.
{"formula": "MgSO3", "space_group": "P2_1/c", "property": "Bader charges", "method": {"name": "r²SCAN, with Bader's analysis of the density", "program": "our DFT code", "known_error": "In our tests on over 100 crystals, our DFT code's and VASP's mean charges of an element differed by 0.01 e in the median, and by about 0.3 e at most, in perchlorates, where our DFT code's match a calculation with all the electrons."}, "notes": ["A Bader charge is not an oxidation state: in a salt it's usually smaller, and in an alloy it also counts how the atoms share the space.", "Our own script averages the atoms' charges, and gives any maximum of the density on a bond between two like atoms of a non-metal or metalloid to those atoms.", "The remaining notes are on the crystal's structure and ground state.", "The gap in r²SCAN is typically 20 to 30% too narrow, by our tests."], "values": {"mean_charges_e": {"Mg": 1.79, "S": 2.62, "O": -1.47}, "mean_basin_volumes_Å3": {"Mg": 5.1, "S": 13.0, "O": 14.8}}, "structure": {"cell": {"a": 5.277, "b": 11.952, "c": 8.048, "beta": 100.59}, "sites": [["Mg", "4e", 0.1047, 0.2457, 0.1594], ["Mg", "4e", 0.3395, 0.5779, 0.1163], ["S", "4e", 0.0762, 0.5183, 0.7426], ["S", "4e", 0.4923, 0.6764, 0.5056], ["O", "4e", 0.0427, 0.5996, 0.2597], ["O", "4e", 0.1077, 0.0805, 0.6596], ["O", "4e", 0.277, 0.7338, -0.009], ["O", "4e", 0.255, 0.2396, 0.9248], ["O", "4e", 0.3273, 0.5131, 0.8732], ["O", "4e", 0.4605, 0.1608, 0.1763]], "relaxed_in": "r²SCAN", "starting_structure": "a calculated one from the Materials Project"}, "ground_state": {"method": "r²SCAN", "program": "our DFT code", "energy_above_hull_meV_per_atom": 91, "magnetic_order": "none"}, "notes_on_the_results": {"notes": ["The remaining notes are on the crystal's structure and ground state.", "Another structure of this formula, one from the Materials Project in space group R-3, lies 15 meV per atom below the crystal."]}, "run_times": {"this_property": ["Our DFT code, r²SCAN single point with Bader charges (40 atoms, 84 k-points): 36 s on 16 vCPUs (Intel Xeon)."]}}